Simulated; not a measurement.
{"formula": "EuIn2As2", "space_group": "P6_3/mmc", "property": "relaxed structure and ground state", "method": {"name": "B3LYP", "program": "dft", "in_general": "The crystal is relaxed with density functional theory in a plane-wave PAW code, using B3LYP, a hybrid functional that was fitted to molecules, with a fifth of exact exchange, with spin. DFT starts from a learned potential's guess (PET-MAD or PET-OMat) where that lies near the starting structure, and from the starting structure too where the guess goes far. A few collinear magnetic orders are tried wherever a moment survives, and the relaxation keeps the starting symmetry unless such an order lowers it. All this is at 0 K, for perfectly ordered crystals, without zero-point energy, spin–orbit coupling, a Hubbard U or long-range dispersion forces. Here r²SCAN relaxes each crystal first and searches its magnetic orders. B3LYP then relaxes it again on a coarser k-mesh, and its energy is corrected to the usual mesh by the change that r²SCAN shows between the two. In HSE06, where we tested it, that leaves an error of about 2 meV per atom in an insulator, and up to 20 in a metal. Where both functionals give a crystal no moments and a gap of over 0.15 eV, and r²SCAN shows that the coarser mesh displaces its structure, that is corrected in the same way."}, "notes": ["Eu's 4f electrons are in the valence. Functionals often place such levels poorly, and we haven't tested B3LYP on them."], "caution": "Some of these results are doubtful; see the notes after them.", "values": {"volume_Å3_per_atom": 29.58, "density_g_per_cm3": 5.97, "formation_energy_eV_per_atom": -0.769, "band_gap_eV": 0.0, "magnetic_order": "ferromagnetic", "net_spin_moment_μB_per_formula_unit": 7.0, "largest_atomic_spin_moment_μB": 6.93}, "structure": {"cell": {"a": 4.32, "c": 18.308}, "sites": [["Eu", "2a", 0, 0, 0], ["In", "4f", "1/3", "2/3", 0.1724], ["As", "4f", "1/3", "2/3", 0.6078]], "relaxed_in": "B3LYP", "starting_structure": "a measured one from the Crystallography Open Database", "before_relaxation": {"space_group": "P6_3/mmc", "cell": {"a": 4.207, "c": 17.889}, "sites": [["Eu", "2a", 0, 0, 0], ["In", "4f", "1/3", "2/3", 0.1727], ["As", "4f", "1/3", "2/3", 0.6075]]}}, "measured": ["Measured at 90 K: a = 4.207 Å and c = 17.889 Å (Goforth et al., Inorganic Chemistry, 2008; COD 4306483). The relaxed volume is 7.9% larger. In the measured cell, the relaxed fractional coordinates put every atom within 0.01 Å of its measured place."], "notes_on_the_results": {"notes": ["Relaxed EuIn₂As₂: space group P6_3/mmc, 10 atoms in the primitive cell, 29.58 Å³ per atom, 5.97 g/cm³", "Neighbours: Eu has 6 As at 3.18 Å [EuAs₆ octahedron, angles 86 to 94°]. In has 3 As at 2.76 Å and 1 In at 2.84 Å [InAs₃, with angles of 103°]. As has 3 In at 2.76 Å and 3 Eu at 3.18 Å.", "Formation energy: −0.769 eV per atom, from distorted bcc Eu (space group Cmme, antiferromagnetic in the lowest state that our search found in B3LYP), tetragonal In (space group I4/mmm) and grey As (space group R-3m).", "Magnetism: undecided, since B3LYP can't rank its best parallel and opposed orders. The results here are for the one that is ferromagnetic, with a net moment of 7.00 μB per formula unit (μ₀M = 0.551 T). The moments within atomic spheres, whose radii are about 0.4 of each atom's shortest bond and so grow with it, are Eu 6.93 μB. r²SCAN searched the magnetic orders from seven collinear starts, and its best with opposed spins was then relaxed in B3LYP, as were parallel spins. In B3LYP it lies 0.5 meV per Eu below them, which is too little to rank them. In r²SCAN itself, the best order with opposed spins lies 0.8 meV per Eu above parallel spins.", "B3LYP began from r²SCAN's result, and ran on a coarser k-mesh. r²SCAN makes this crystal a metal, unlike B3LYP, so it can't correct the energy for that mesh, which may leave it off by a few meV per atom.", "r²SCAN had relaxed the crystal to 27.83 Å³ per atom.", "The first relaxation, in r²SCAN, ended with no gap, so B3LYP was also started from the starting structure. That start ended within 4 meV per atom of the first, which is too near to rank them on these k-meshes. The first one's result is given.", "Band gap (B3LYP): none, as the valence and conduction bands overlap, by at least 0.06 eV. The run keeps the crystal's symmetry, so it would miss a gap that needs orbitals or charges to order."]}, "run_times": {"this_calculation": ["r²SCAN single point, 14 runs (10 atoms, spin-polarised): from 13 s (72 k-points) to 53 s (288 k-points, light settings) on 4 vCPUs (Intel Xeon), summing to 8.0 min.", "r²SCAN single point, 22 runs (spin-polarised): from 7 s (10 atoms, 432 k-points) to 4.0 min (40 atoms, 72 k-points, light settings) on 16 vCPUs, summing to 17 min.", "r²SCAN relaxation (10 atoms, 243 k-points, spin-polarised, 5 steps): 54 s on 16 vCPUs (Intel Xeon).", "B3LYP single point, 5 runs (10 atoms, spin-polarised): from 48 s (72 k-points) to 3.1 min (98 k-points) on 16 vCPUs, summing to 6.8 min.", "PBEsol+U single point, 7 runs (10 atoms, 16 k-points, spin-polarised): 8 to 23 s each on 4 vCPUs (Intel Xeon), summing to 1.8 min.", "PBEsol+U search for the lowest filling of the orbitals, 2 runs (10 atoms, 16 k-points, spin-polarised, light settings): 30 to 40 s each on 4 vCPUs (Intel Xeon).", "B3LYP single point, 5 runs (10 atoms, spin-polarised): from 1.9 min to 2.7 min (both of those: 72 k-points) on 16 vCPUs (AMD EPYC), summing to 11 min.", "B3LYP relaxation, 4 runs (10 atoms, 72 k-points, spin-polarised): from 3.8 min to 13 min (both of those: 7 steps) on 16 vCPUs, summing to 32 min.", "r²SCAN single point with band energies, 4 runs (10 atoms, 432 k-points, spin-polarised): from 15 s (bands at 90 k-points) to 38 s (bands at 245 k-points) on 16 vCPUs (AMD EPYC), summing to 87 s.", "B3LYP single point with band energies (10 atoms, 98 k-points, bands at 3 k-points, spin-polarised): 98 s on 16 vCPUs (AMD EPYC).", "Together these used 19 vCPU-hours."]}}